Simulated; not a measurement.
{"formula": "Cs2ZnH4", "space_group": "Pnma", "property": "Bader charges", "method": {"name": "r²SCAN, with Bader's analysis of the density", "program": "our DFT code", "known_error": "In our tests on over 100 crystals, our DFT code's and VASP's mean charges of an element differed by 0.01 e in the median, and by about 0.3 e at most, in perchlorates, where our DFT code's match a calculation with all the electrons."}, "notes": ["A Bader charge is not an oxidation state: in a salt it's usually smaller, and in an alloy it also counts how the atoms share the space.", "Our own script averages the atoms' charges, and gives any maximum of the density on a bond between two like atoms of a non-metal or metalloid to those atoms.", "The remaining notes are on the crystal's structure and ground state.", "The gap in r²SCAN is typically 20 to 30% too narrow, by our tests."], "values": {"mean_charges_e": {"Cs": 0.8, "Zn": 0.6, "H": -0.55}, "mean_basin_volumes_Å3": {"Cs": 38.9, "Zn": 16.8, "H": 13.7}}, "structure": {"cell": {"a": 8.596, "b": 6.292, "c": 11.057}, "sites": [["Cs", "4c", 0.0169, 0.25, 0.1841], ["Cs", "4c", 0.3408, 0.25, 0.9042], ["Zn", "4c", 0.2539, 0.25, 0.5846], ["H", "4c", 0.194, 0.25, 0.4423], ["H", "4c", 0.4452, 0.25, 0.5952], ["H", "8d", 0.184, 0.0356, 0.6512]], "relaxed_in": "r²SCAN", "starting_structure": "a calculated one from the Materials Project"}, "ground_state": {"method": "r²SCAN", "program": "our DFT code", "energy_above_hull_meV_per_atom": 0, "magnetic_order": "none"}, "run_times": {"this_property": ["Our DFT code, r²SCAN single point with Bader charges (28 atoms, 72 k-points): 11 s on 16 vCPUs (AMD EPYC)."]}}